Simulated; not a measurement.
{"formula": "MoMnAl2", "space_group": "P4mm", "property": "optical response and colour of a metal", "method": {"name": "r²SCAN", "program": "dft", "known_error": "In our tests on 21 metals, its reflectance near 633 nm missed the measured one by 4 percentage points in the median, but by 19 to 28 in copper, TiN and AuAl₂, and in an earlier test by 38 in VN."}, "notes": ["The spectrum is that of independent particles, without local fields or spin–orbit coupling. The free electrons' damping isn't calculated, but taken as 0.1 eV. The transitions between bands are smeared by 0.1 eV, and their lifetimes, which would smooth peaks and dips, are left out.", "A reflectance is a flat surface's at normal incidence, and the colour is that of its mirror reflection in daylight. They and ε are means over polarisations. The film is free-standing and has that mean ε, and the sunlight is AM1.5G. The sphere is far smaller than the wavelength, and a value for a range is a mean over photon energy.", "These are the figures of the magnetic order that is given, and can change much with that order. The plasma energy and colour can be far off if the moments are false.", "The lowest plasmon is taken as the first energy at which ε₁ rises through zero with an ε₂ under 2, or under 5 if that zero is sharp. The strongest peak of energy loss can lie far higher. Over 8 eV ε₁ often grazes zero, so the plasmon can be many eV wide, and another zero could have counted. Its energy hasn't been tested against measurement."], "caution": "The crystal's structure or ground state is in some doubt; see the notes after the results.", "values": {"unscreened_plasma_energy_of_free_electrons_eV": 2.55, "least_unscreened_plasma_energy_over_polarisations_eV": 1.78, "polarisation_of_plasmon_and_onset": "across c", "lowest_plasmon_eV": 19.91, "interband_onset_eV": null, "reflectance_percent": {"450 nm": 58, "550 nm": 57, "633 nm": 56, "650 nm": 56}, "permittivity_at_633_nm": {"ε1": 22, "ε2": 30}, "interband_ε2": {"0.5 eV": 4.1, "0.75 eV": 4.6, "1 eV": 9.5, "1.25 eV": 22, "1.5 eV": 28, "2 eV": 30, "3 eV": 29, "5 eV": 11}, "colour_CIELAB": {"L*": 80, "a*": 0, "b*": -1, "C*": 1}, "sunlight_absorbed_by_an_opaque_piece_percent": 45, "daylight_through_a_10_nm_film_percent": 13, "width_of_hyperbolic_range_eV": 0.12, "absorption_of_a_small_sphere_in_water_um2_per_um3": {"400 to 700 nm": 6.4, "700 to 1350 nm": 1.8}, "mean_interband_ε2_from_800_to_2500_nm": 14}, "structure": {"cell": {"a": 3.017, "c": 5.973}, "sites": [["Mo", "1a", 0, 0, 0], ["Mn", "1b", 0.5, 0.5, 0.2371], ["Al", "1a", 0, 0, 0.4595], ["Al", "1b", 0.5, 0.5, 0.7349]], "relaxed_in": "r²SCAN", "starting_structure": "a calculated one from the Alexandria database"}, "ground_state": {"method": "r²SCAN", "program": "dft", "energy_above_hull_meV_per_atom": 182, "magnetic_order": "antiferromagnetic", "kind_of_order_is_decided_in_this_method": false}, "notes_on_the_results": {"notes": ["The free electrons' plasma energy is 2.55 eV (2.9 across c and 1.8 along c). The plasmon is given for light polarised across c, where the crystal conducts best. That polarisation's ε₁ first rises through zero at 0.57 eV, but with an ε₂ of 8.8 that is too damped to count as a plasmon. The lowest zero that is sharp, or has little loss, is the plasmon at 19.91 eV.", "Up to 8 eV, the mean ε₂ of the transitions between bands has a local peak of 32 at 2.6 eV. For light polarised across c, the ε₂ of the transitions between bands is already over 1 at 0.3 eV, the lowest energy that is looked at, so no onset is given. A clear window, in which it stays under 1 just above the plasmon, is looked for only where the plasmon lies under 5 eV.", "At 633 nm, depending on the polarisation, it reflects 58% across c and 53% along c, a contrast of 5 points.", "Between 0.5 and 5 eV, a small sphere of it in water absorbs with its most prominent peak at 0.55 eV, where its cross-section for each volume is 4.3 μm² per μm³ and ε is −2.4 + 9.4i for the polarisation that absorbs most. By 5 eV that cross-section has risen further, to 46. The sphere's plasmon needs ε₁ near −3.5 and a small ε₂.", "From 0.37 eV to 0.49 eV the crystal is hyperbolic: ε₁ is negative for one polarisation and positive for another, and in both larger in size than ε₂. The loss matters least at 0.40 eV, where ε is −39 + 21i across c and 12 + 6.1i along c. Its lower end is set by the positive ε₁, and just beyond it ε is 7.4 + 7.8i along c. Its upper end is set by the negative ε₁, and just beyond it ε is −11 + 12i across c.", "The remaining notes are on the crystal's structure and ground state.", "The magnetic order is undecided, since the lowest states are too close to rank with confidence. DFT often gives a metal weak moments that the real one lacks, so this one's may not be real."]}, "run_times": {"this_property": ["r²SCAN single point with independent-particle optics (8 atoms, 1,936 k-points, 968-point k-mesh for the optics, 91 bands, k·p interpolation between the k-points, spin-polarised): 72 s on 16 vCPUs (Intel Xeon)."]}}